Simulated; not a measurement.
{"formula": "NaYbS2", "space_group": "R-3m", "property": "relaxed structure and ground state", "method": {"name": "rev-vdW-DF2", "program": "VASP 6.6.1", "in_general": "The crystal is relaxed with density functional theory in VASP, a plane-wave PAW code, using rev-vdW-DF2, a nonlocal van der Waals functional, with spin. DFT starts from a learned potential's guess (PET-MAD or PET-OMat) where that lies near the starting structure, and from the starting structure too where the guess goes far. A few collinear magnetic orders are tried wherever a moment survives, and the relaxation keeps the starting symmetry unless such an order lowers it. All this is at 0 K, for perfectly ordered crystals, without zero-point energy, spin–orbit coupling or a Hubbard U. VASP gives the energies, forces and stresses, and our own optimiser moves the atoms and the cell, with the stress corrected for the finite cutoff.", "caveats": ["The ground state's runs didn't search the filling of the open d or f shell, so a state of lower energy, perhaps with a gap, may have been missed."]}, "notes": ["Yb's 4f electrons are in the valence. Functionals often place such levels poorly, and we haven't tested rev-vdW-DF2 on them."], "caution": "Some of these results are doubtful; see the notes after them.", "structure": {"cell": {"a": 3.925, "c": 19.687}, "sites": [["Na", "3a", 0, 0, 0], ["Yb", "3b", 0, 0, 0.5], ["S", "6c", 0, 0, 0.2426]], "relaxed_in": "rev-vdW-DF2", "starting_structure": "a measured one from the Crystallography Open Database", "before_relaxation": {"space_group": "R-3m", "cell": {"a": 3.901, "c": 19.736}, "sites": [["Na", "3a", 0, 0, 0], ["Yb", "3b", 0, 0, 0.5], ["S", "6c", 0, 0, 0.2428]]}}, "values": {"volume_Å3_per_atom": 21.89, "density_g_per_cm3": 4.93, "formation_energy_eV_per_atom": -1.666, "band_gap_eV": 0.0, "magnetic_order": "antiferromagnetic", "net_spin_moment_μB_per_formula_unit": 0.0, "largest_atomic_spin_moment_μB": 0.49}, "measured": ["Measured at 293 K: a = 3.901 Å and c = 19.736 Å (Schleid and Lissner, European Journal of Solid State and Inorganic Chemistry 30, 829, 1993; COD 4030532). The relaxed volume is 1.0% larger. In the measured cell, the relaxed fractional coordinates put every atom within 0.01 Å of its measured place."], "notes_on_the_results": {"notes": ["Relaxed NaYbS₂: space group R-3m, 4 atoms in the primitive cell, 21.89 Å³ per atom, 4.93 g/cm³", "Neighbours: Na has 6 S at 2.89 Å [NaS₆ octahedron, angles 86 to 94°]. Yb has 6 S at 2.71 Å [YbS₆ octahedron]. S has 3 Yb at 2.71 Å and 3 Na at 2.89 Å. The shortest Na–Na distance is 3.93 Å, Yb–Yb 3.93 Å and Na–Yb 3.99 Å.", "Formation energy: −1.666 eV per atom, from bcc Na (space group Im-3m), fcc Yb (space group Fm-3m) and orthorhombic S₈ (space group Fddd).", "Magnetism: undecided, since the lowest states are too close to rank with confidence. One has a net moment of 0.7 μB per formula unit, and the results here are for another, which is antiferromagnetic, with no net moment. Spins are parallel out to 6.80 Å, and opposed in all of the Yb–Yb pairs at 6.94 Å and in none at 7.85 Å. The spins form alternating (001) layers, 6.6 Å apart. The moments within atomic spheres, whose radii are about 0.4 of each atom's shortest bond and so grow with it, are Yb ±0.49, S ±0.08 μB.", "This is the lowest state found from 12 collinear starts. On the structure relaxed from parallel spins, rougher runs with fewer k-points give the states these energies in meV per Yb, by the share of Yb–Yb pairs that are opposed: this order (none at 3.93 Å, none at 6.80 Å and all at 6.94 Å), −3.3; parallel, 0; 2/3 at 3.93 Å, 2/3 at 6.80 Å and half at 6.94 Å, +9.2; 2/3 at 3.93 Å, 2/3 at 6.80 Å and 2/3 at 6.94 Å, +9.4. With the full k-points, and relaxed only where that promised a gain, this state lies 2.7 meV per Yb below parallel spins. Relaxing this order promised next to no gain, so its structure is the one to which the parallel start relaxed. The list leaves out further states, from +9.5 up.", "Band gap (rev-vdW-DF2): none, so it is a metal. The density of states at the Fermi level, averaged over about 0.1 eV, is 1.34 per eV per atom."]}, "run_times": {"this_calculation": ["VASP, rev-vdW-DF2 single point, 15 runs: from 24 s (4 atoms, 49 k-points, spin-polarised, light settings) to 6.3 min (8 atoms, 675 k-points, spin-polarised) on 16 vCPUs, summing to 33 min.", "VASP, rev-vdW-DF2 single point, 3 runs (16 atoms, 64 k-points, spin-polarised, light settings): 2.9 to 3.3 min each on 32 vCPUs (Intel Xeon), summing to 9.1 min.", "The learned potential PET-OMat, finite-difference Hessian to precondition DFT's relaxation, 3 runs (4 atoms): 8 to 11 s each on 4 vCPUs (Intel Xeon), summing to 28 s.", "VASP, rev-vdW-DF2 relaxation, 3 runs (4 atoms, spin-polarised): from 5.5 min (242 k-points, 5 steps) to 5.9 min (1,350 k-points, 3 steps) on 16 vCPUs (Intel Xeon), summing to 17 min.", "VASP, rev-vdW-DF2 single point with band energies (8 atoms, 675 k-points, bands at 88 k-points, spin-polarised): 7.4 min on 16 vCPUs (Intel Xeon).", "Together these used 20 vCPU-hours."]}}